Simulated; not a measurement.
{"material": "amorphous Ca₀.₇Al₀.₃O₀.₉₉N₀.₁₁ on GaN", "family": "amorphous insulators on GaN and silicon carbide", "design": {"channel": "GaN", "host": "Ca", "guest": "Al", "share": 0.3, "nitrogen": 0.1}, "what": "one cell of amorphous Ca₀.₇Al₀.₃O₀.₉₉N₀.₁₁", "formula": "Al16Ca38N6O53", "method": "Quenched from the melt with the learned potential PET-MAD, which also gave the vibrations, and relaxed with its cell in r²SCAN (our DFT code). The gap with vibrations is from one snapshot, so its difference from the gap at rest is noisy. A gap is at Γ. It passes over one filled level for every 20 anions, and up to as many empty ones that are spread over fewer than ten atoms. The optical permittivity is from r²SCAN in VASP.", "check_against_measurements": {"summary": "Barriers for holes were compared with 18 photoemission values from three groups, mostly of simple oxides on GaN. A change of insulator within one group's values was 0.63 eV off, against 1.03 eV for predicting no change, but among the metal oxides alone it was hardly better than predicting no change. Barriers for electrons failed the same check (1.6 eV off, no better than no change), and oxynitrides, the interface's own dipole and the other properties are unchecked.", "properties": {"barrier for holes": {"bar": "missed, with an error in a change of 0.63 eV, where 0.5 was allowed and predicting no change gives 1.03", "least_change_taken_as_resolved": "0.65 eV"}}, "failed": {"barrier for electrons": "an error in a change of 1.63 eV, against a bar of 0.50 and 1.60 for predicting no change"}}, "known_limit": "Against 12 measured cases on GaN and SiC, ten of this method's conduction edges were within about 0.8 eV, as often high as low. MgO's was about 3 eV too low, and that of an oxide of Al and Ti 1.5 eV too high. So a change in the barrier for electrons between insulators was no better than predicting none.", "caveats": ["By our own rule, a cell is partly crystallised if its cations' strongest Bragg peak is over half a perfect crystal's. Glassy ones have 0.15 to 0.4 of it, and some lie between.", "The hybrid's gaps of these glasses can miss those of real films by about 2 eV either way. Silica's is 9.9 eV against a measured 8.9 (Afanas'ev and Stesmans, 2000), and MgO's barriers on GaN are 2.3 eV for holes and 0.1 for electrons, against a measured 1.2 and 2.8 (Supardan and colleagues, 2019)."], "quench_ps": 13.8, "partly_crystallised": false, "gap_ev": {"r2scan": 2.88, "hse06": 3.743, "dielectric_dependent_pbe0": 5.022, "dielectric_dependent_pbe0_with_vibrations": 4.942}, "cations": {"Al": {"anions_around": 4.062, "median_bond_angstrom": 1.797}, "Ca": {"anions_around": 5.079, "median_bond_angstrom": 2.346}}, "largest_force_left_ev_angstrom": 0.04, "structure_from_learned_potential": {"lattice_angstrom": [[12.071, 0.0, 0.0], [0.0, 12.071, 0.0], [0.0, 0.0, 12.071]], "sites_fractional": [["Ca", 0.1395, 0.2827, 0.6911], ["Al", 0.9312, 0.2476, 0.2884], ["Ca", 0.6306, 0.848, 0.8877], ["O", 0.8253, 0.707, 0.5977], ["O", 0.8991, 0.2016, 0.9664], ["O", 0.7187, 0.5421, 0.7442], ["Ca", 0.357, 0.4507, 0.225], ["Ca", 0.6168, 0.5868, 0.2629], ["O", 0.1279, 0.397, 0.8367], ["Ca", 0.1048, 0.5792, 0.9501], ["O", 0.71, 0.3281, 0.8481], ["Ca", 0.1808, 0.8109, 0.055], ["Ca", 0.5921, 0.3508, 0.1349], ["Ca", 0.6919, 0.8399, 0.5581], ["Ca", 0.4399, 0.0677, 0.8361], ["O", 0.5429, 0.9309, 0.4634], ["O", 0.4752, 0.406, 0.7943], ["O", 0.0514, 0.6897, 0.0726], ["O", 0.8999, 0.3826, 0.725], ["Ca", 0.143, 0.9941, 0.666], ["O", 0.2551, 0.2755, 0.2974], ["O", 0.0451, 0.2482, 0.3846], ["Ca", 0.0648, 0.863, 0.3714], ["O", 0.22, 0.3771, 0.0862], ["Ca", 0.4309, 0.614, 0.0176], ["O", 0.5529, 0.9965, 0.9662], ["N", 0.2248, 0.804, 0.2443], ["O", 0.5482, 0.6733, 0.5793], ["Ca", 0.8523, 0.663, 0.7845], ["Ca", 0.8781, 0.6622, 0.3983], ["O", 0.3988, 0.7764, 0.3909], ["O", 0.0959, 0.4298, 0.5674], ["Ca", 0.4463, 0.8311, 0.5991], ["Ca", 0.7058, 0.1186, 0.9612], ["Al", 0.2505, 0.2504, 0.1533], ["O", 0.0474, 0.9321, 0.9942], ["O", 0.2673, 0.6645, 0.9533], ["Ca", 0.0808, 0.6416, 0.2436], ["Ca", 0.1316, 0.1019, 0.2894], ["Ca", 0.9159, 0.3652, 0.5309], ["Al", 0.7514, 0.401, 0.7292], ["Al", 0.9961, 0.4557, 0.8051], ["Ca", 0.1854, 0.0737, 0.9239], ["O", 0.6835, 0.1911, 0.1425], ["O", 0.4992, 0.7091, 0.8737], ["Ca", 0.5239, 0.0557, 0.1372], ["O", 0.2143, 0.1786, 0.5584], ["Al", 0.9354, 0.8045, 0.5728], ["O", 0.8278, 0.3206, 0.3607], ["Ca", 0.9089, 0.8015, 0.0671], ["Ca", 0.8156, 0.3662, 0.0168], ["Al", 0.0821, 0.1668, 0.5015], ["N", 0.2562, 0.5685, 0.3502], ["N", 0.5677, 0.1695, 0.73], ["O", 0.5475, 0.2345, 0.9583], ["Al", 0.7663, 0.0949, 0.2116], ["Al", 0.6275, 0.2171, 0.5975], ["O", 0.9953, 0.8728, 0.6827], ["Al", 0.8456, 0.4456, 0.2729], ["Ca", 0.1373, 0.4176, 0.3849], ["N", 0.6958, 0.3552, 0.5934], ["Al", 0.3218, 0.6881, 0.2844], ["O", 0.3219, 0.2201, 0.9055], ["O", 0.1439, 0.1568, 0.1089], ["O", 0.8604, 0.8816, 0.47], ["O", 0.3076, 0.695, 0.6433], ["O", 0.7754, 0.0412, 0.8014], ["Ca", 0.9627, 0.073, 0.0805], ["O", 0.068, 0.0272, 0.4631], ["Ca", 0.3518, 0.1792, 0.4295], ["O", 0.9678, 0.515, 0.3247], ["Ca", 0.8751, 0.0681, 0.4761], ["Al", 0.613, 0.0603, 0.4479], ["N", 0.7052, 0.0789, 0.5661], ["Ca", 0.9007, 0.1881, 0.7765], ["Ca", 0.5373, 0.5781, 0.7533], ["O", 0.9739, 0.1973, 0.592], ["O", 0.9356, 0.7755, 0.2607], ["Ca", 0.6502, 0.3481, 0.4014], ["O", 0.5263, 0.4229, 0.2911], ["Al", 0.5289, 0.8404, 0.3467], ["Al", 0.6614, 0.0442, 0.709], ["O", 0.6515, 0.7662, 0.3355], ["Al", 0.417, 0.2671, 0.0061], ["N", 0.9082, 0.1018, 0.2682], ["Al", 0.3283, 0.8997, 0.2978], ["O", 0.075, 0.1144, 0.7884], ["O", 0.9364, 0.3437, 0.1779], ["O", 0.4348, 0.4144, 0.0356], ["O", 0.7884, 0.9815, 0.115], ["Ca", 0.7905, 0.8843, 0.2891], ["O", 0.4629, 0.9131, 0.239], ["O", 0.287, 0.0237, 0.3524], ["Ca", 0.3254, 0.7678, 0.8154], ["O", 0.948, 0.4643, 0.9427], ["O", 0.5883, 0.9143, 0.7097], ["O", 0.286, 0.9541, 0.8003], ["O", 0.3891, 0.1987, 0.1301], ["Ca", 0.3824, 0.6072, 0.5001], ["O", 0.543, 0.1913, 0.4667], ["O", 0.7503, 0.5256, 0.383], ["Al", 0.5668, 0.2932, 0.8222], ["O", 0.8162, 0.7964, 0.9024], ["O", 0.6775, 0.0428, 0.3183], ["Ca", 0.9274, 0.9338, 0.8396], ["O", 0.4313, 0.6377, 0.1988], ["Ca", 0.6976, 0.5661, 0.5574], ["O", 0.7405, 0.4667, 0.1656], ["Ca", 0.1263, 0.612, 0.6111], ["O", 0.0252, 0.5941, 0.7698], ["Ca", 0.0536, 0.32, 0.0229], ["Ca", 0.3065, 0.4099, 0.8847], ["O", 0.034, 0.7296, 0.4945]]}, "structure_after_r2scan": {"lattice_angstrom": [[11.891, -0.01, -0.7], [-0.01, 12.074, 0.11], [-0.7, 0.11, 11.993]], "sites_fractional": [["Ca", 0.1539, 0.2669, 0.7287], ["Al", 0.9383, 0.2507, 0.2864], ["Ca", 0.6366, 0.8677, 0.8986], ["O", 0.8256, 0.7085, 0.576], ["O", 0.8839, 0.2093, 0.9675], ["O", 0.743, 0.5469, 0.7366], ["Ca", 0.3531, 0.4505, 0.2501], ["Ca", 0.6142, 0.5837, 0.252], ["O", 0.1432, 0.4038, 0.852], ["Ca", 0.1473, 0.5307, 0.0085], ["O", 0.6911, 0.3492, 0.8401], ["Ca", 0.1866, 0.791, 0.0647], ["Ca", 0.5703, 0.3543, 0.1051], ["Ca", 0.7176, 0.8686, 0.5783], ["Ca", 0.414, 0.0827, 0.8135], ["O", 0.5713, 0.9259, 0.4519], ["O", 0.4625, 0.4276, 0.7362], ["O", 0.0681, 0.662, 0.0898], ["O", 0.9072, 0.3709, 0.7349], ["Ca", 0.1226, 0.9895, 0.6793], ["O", 0.2781, 0.2523, 0.3114], ["O", 0.0596, 0.2459, 0.3907], ["Ca", 0.0703, 0.8728, 0.371], ["O", 0.2063, 0.3821, 0.1245], ["Ca", 0.4323, 0.6189, 0.0294], ["O", 0.5342, 0.0137, 0.9519], ["N", 0.2194, 0.7946, 0.2624], ["O", 0.542, 0.6529, 0.5923], ["Ca", 0.8751, 0.6762, 0.7705], ["Ca", 0.866, 0.6672, 0.3884], ["O", 0.4178, 0.7825, 0.3898], ["O", 0.1199, 0.4159, 0.5777], ["Ca", 0.4574, 0.8123, 0.5776], ["Ca", 0.6857, 0.1424, 0.9492], ["Al", 0.2602, 0.249, 0.1634], ["O", 0.0437, 0.9156, 0.0105], ["O", 0.2677, 0.6628, 0.947], ["Ca", 0.083, 0.6453, 0.2707], ["Ca", 0.1382, 0.1055, 0.2972], ["Ca", 0.9274, 0.3681, 0.5393], ["Al", 0.7585, 0.4038, 0.7264], ["Al", 0.0072, 0.4596, 0.8113], ["Ca", 0.1825, 0.0571, 0.942], ["O", 0.668, 0.201, 0.1326], ["O", 0.5119, 0.7135, 0.8943], ["Ca", 0.5127, 0.0664, 0.1217], ["O", 0.2275, 0.1666, 0.5918], ["Al", 0.9394, 0.804, 0.5622], ["O", 0.8361, 0.3154, 0.3585], ["Ca", 0.9209, 0.7692, 0.0628], ["Ca", 0.8159, 0.3883, 0.011], ["Al", 0.0939, 0.1669, 0.516], ["N", 0.2713, 0.5599, 0.3843], ["N", 0.5572, 0.1779, 0.7103], ["O", 0.5115, 0.2592, 0.9223], ["Al", 0.7628, 0.1062, 0.2028], ["Al", 0.6331, 0.22, 0.5892], ["O", 0.9756, 0.8627, 0.6906], ["Al", 0.8454, 0.4464, 0.2733], ["Ca", 0.1439, 0.4126, 0.395], ["N", 0.7001, 0.3564, 0.5857], ["Al", 0.3267, 0.6806, 0.3123], ["O", 0.2851, 0.207, 0.8765], ["O", 0.151, 0.1527, 0.1132], ["O", 0.8621, 0.891, 0.4599], ["O", 0.311, 0.6455, 0.6823], ["O", 0.7582, 0.0361, 0.818], ["Ca", 0.9464, 0.0612, 0.0733], ["O", 0.0702, 0.0284, 0.4749], ["Ca", 0.3599, 0.1591, 0.4655], ["O", 0.9687, 0.5165, 0.3426], ["Ca", 0.8772, 0.0765, 0.4641], ["Al", 0.625, 0.0621, 0.442], ["N", 0.7153, 0.0804, 0.5778], ["Ca", 0.8871, 0.1802, 0.7683], ["Ca", 0.5699, 0.5907, 0.7759], ["O", 0.9847, 0.1949, 0.5969], ["O", 0.9315, 0.7766, 0.2537], ["Ca", 0.6556, 0.34, 0.385], ["O", 0.5313, 0.4191, 0.264], ["Al", 0.5376, 0.8424, 0.3318], ["Al", 0.6458, 0.0477, 0.7088], ["O", 0.6524, 0.7652, 0.3033], ["Al", 0.3771, 0.2885, 0.9648], ["N", 0.9152, 0.1067, 0.2559], ["Al", 0.3282, 0.8955, 0.3066], ["O", 0.0471, 0.0888, 0.8102], ["O", 0.9368, 0.3545, 0.1821], ["O", 0.396, 0.4357, 0.9849], ["O", 0.7623, 0.9946, 0.1056], ["Ca", 0.7879, 0.8891, 0.2716], ["O", 0.4494, 0.9254, 0.2327], ["O", 0.2869, 0.0062, 0.3795], ["Ca", 0.3335, 0.7743, 0.8217], ["O", 0.962, 0.4683, 0.9453], ["O", 0.5776, 0.9154, 0.7011], ["O", 0.2699, 0.9506, 0.8105], ["O", 0.3874, 0.2255, 0.1029], ["Ca", 0.3906, 0.5379, 0.5624], ["O", 0.5491, 0.1885, 0.4522], ["O", 0.7501, 0.5192, 0.3787], ["Al", 0.5466, 0.3105, 0.7904], ["O", 0.8149, 0.7907, 0.896], ["O", 0.6955, 0.0588, 0.3216], ["Ca", 0.9237, 0.9331, 0.8455], ["O", 0.4127, 0.6322, 0.2101], ["Ca", 0.6953, 0.5674, 0.5497], ["O", 0.736, 0.4745, 0.1547], ["Ca", 0.1287, 0.6023, 0.6016], ["O", 0.0275, 0.5851, 0.7444], ["Ca", 0.045, 0.3062, 0.0305], ["Ca", 0.3017, 0.5003, 0.8152], ["O", 0.04, 0.7377, 0.492]]}, "run_times": ["r²SCAN and HSE06 on the channel's crystal in our DFT code (4 atoms): 11 s on 16 vCPUs (Intel Xeon).", "melt, quench and vibrations of the glass with PET-MAD, 6 runs (113 atoms): 2,043 to 2,479 s each on 4 vCPUs (AMD EPYC).", "r²SCAN relaxation of the glass in our DFT code, 6 runs (113 atoms): 117 to 490 s each on 16 vCPUs (Intel Xeon).", "levels of the glass in our DFT code, once with HSE06 and twice with dielectric-dependent PBE0, 6 runs (113 atoms): 355 to 992 s each on 16 vCPUs (Intel Xeon).", "melt and quench of the insulator on the channel with PET-MAD, 10 runs (302 atoms): 998 to 2,071 s each on 16 vCPUs (AMD EPYC, Intel Xeon).", "r²SCAN relaxation of the stack in our DFT code, 10 runs (392 atoms): 447 to 1,604 s each on 16 vCPUs (Intel Xeon)."]}